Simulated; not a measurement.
{"formula": "TaTe2", "space_group": "C2/m", "property": "shifts of the vibrations at Γ with pressure", "method": {"name": "harmonic modes at Γ, from force constants by displacements in r²SCAN+rVV10, in cells with 2% less and more volume, with the shape and atoms relaxed", "program": "The DFT code, with our own scripts for the modes and their slopes", "known_error": "In our only test on a metal, Sb, the slope was nearly twice the measured one, while in 14 insulators without moments, half of 62 measured slopes, all under 10 cm⁻¹ per GPa, were met within 0.4."}, "notes": ["A Grüneisen parameter is −d ln ν/d ln V, and a slope is that times the frequency over the bulk modulus, both at zero pressure and 0 K.", "In our tests, two codes' Grüneisen parameters differed by up to 0.15 for lines above 170 cm⁻¹, and mostly by up to 0.4 for those from 90 to 150, and none under 90 was compared. For a line near 90 cm⁻¹ that pressure softens fast, they were −5.9 and −4.4.", "In our tests on 20 non-magnetic metals in r²SCAN, 1.5 times the k-points along each axis changed the highest line's Grüneisen parameter by 3% or less in 18, and by 10 and 14% in the other two.", "The cell's angles change too, so the axes' changes needn't add up to the volume's.", "The k-points can move a metal's low modes far: in our tests a denser mesh raised one by half in one metal, and made a large imaginary one real in another.", "Wavevectors q are in the reciprocal axes of the conventional cell.", "The values leave out spin–orbit coupling."], "caution": "Some of these results are doubtful; see the notes after them.", "values": {"highest_mode_slope_cm-1_per_GPa": 2.4, "highest_mode_gruneisen_parameter": 0.37, "least_gruneisen_parameter_of_modes_from_50_cm-1": 0.37, "modes": [{"frequency_cm-1": 52, "symmetry": "Ag", "allowed_in": "Raman", "gruneisen_parameter": 1.3, "slope_cm-1_per_GPa": 1.9, "kinetic_energy_and_motion": "Te 60%, Ta 40%"}, {"frequency_cm-1": 53, "symmetry": "Bu", "allowed_in": "infrared", "gruneisen_parameter": 1.7, "slope_cm-1_per_GPa": 2.5, "kinetic_energy_and_motion": "Ta 60%, Te 40%"}, {"frequency_cm-1": 64, "symmetry": "Au", "allowed_in": "infrared", "gruneisen_parameter": 0.6, "slope_cm-1_per_GPa": 1.1, "kinetic_energy_and_motion": "Ta 51%, Te 49%"}, {"frequency_cm-1": 64, "symmetry": "Bg", "allowed_in": "Raman", "gruneisen_parameter": 0.7, "slope_cm-1_per_GPa": 1.2, "kinetic_energy_and_motion": "Ta 51%, Te 49%"}, {"frequency_cm-1": 68, "symmetry": "Bu", "allowed_in": "infrared", "gruneisen_parameter": 0.6, "slope_cm-1_per_GPa": 1.2, "kinetic_energy_and_motion": "Te 65%, Ta 35%"}, {"frequency_cm-1": 82, "symmetry": "Ag", "allowed_in": "Raman", "gruneisen_parameter": 1.0, "slope_cm-1_per_GPa": 2.4, "kinetic_energy_and_motion": "Te 56%, Ta 44%"}, {"frequency_cm-1": 102, "symmetry": "Au", "allowed_in": "infrared", "gruneisen_parameter": 1.4, "slope_cm-1_per_GPa": 4.0, "kinetic_energy_and_motion": "Te 78%, Ta 22%"}, {"frequency_cm-1": 108, "symmetry": "Bg", "allowed_in": "Raman", "gruneisen_parameter": 0.6, "slope_cm-1_per_GPa": 1.9, "kinetic_energy_and_motion": "Te 93%"}, {"frequency_cm-1": 110, "symmetry": "Ag", "allowed_in": "Raman", "gruneisen_parameter": 0.8, "slope_cm-1_per_GPa": 2.6, "kinetic_energy_and_motion": "Te 97%"}, {"frequency_cm-1": 112, "symmetry": "Bg", "allowed_in": "Raman", "gruneisen_parameter": 0.9, "slope_cm-1_per_GPa": 2.7, "kinetic_energy_and_motion": "Te 96%"}, {"frequency_cm-1": 117, "symmetry": "Bu", "allowed_in": "infrared", "gruneisen_parameter": 1.4, "slope_cm-1_per_GPa": 4.5, "kinetic_energy_and_motion": "Te 86%"}, {"frequency_cm-1": 132, "symmetry": "Au", "allowed_in": "infrared", "gruneisen_parameter": 1.0, "slope_cm-1_per_GPa": 3.6, "kinetic_energy_and_motion": "Te 64%, Ta 36%; stretches Ta–Te"}, {"frequency_cm-1": 132, "symmetry": "Bu", "allowed_in": "infrared", "gruneisen_parameter": 0.6, "slope_cm-1_per_GPa": 2.1, "kinetic_energy_and_motion": "Te 68%, Ta 32%"}, {"frequency_cm-1": 133, "symmetry": "Ag", "allowed_in": "Raman", "gruneisen_parameter": 1.0, "slope_cm-1_per_GPa": 3.6, "kinetic_energy_and_motion": "Te 94%"}, {"frequency_cm-1": 144, "symmetry": "Bg", "allowed_in": "Raman", "gruneisen_parameter": 0.8, "slope_cm-1_per_GPa": 3.3, "kinetic_energy_and_motion": "Te 61%, Ta 39%; stretches Ta–Te"}, {"frequency_cm-1": 147, "symmetry": "Au", "allowed_in": "infrared", "gruneisen_parameter": 0.8, "slope_cm-1_per_GPa": 3.2, "kinetic_energy_and_motion": "Te 51%, Ta 49%; stretches Ta–Te"}, {"frequency_cm-1": 151, "symmetry": "Ag", "allowed_in": "Raman", "gruneisen_parameter": 0.8, "slope_cm-1_per_GPa": 3.4, "kinetic_energy_and_motion": "Te 94%"}, {"frequency_cm-1": 158, "symmetry": "Ag", "allowed_in": "Raman", "gruneisen_parameter": 0.7, "slope_cm-1_per_GPa": 3.2, "kinetic_energy_and_motion": "Te 86%"}, {"frequency_cm-1": 165, "symmetry": "Bu", "allowed_in": "infrared", "gruneisen_parameter": 0.7, "slope_cm-1_per_GPa": 3.1, "kinetic_energy_and_motion": "Te 81%, Ta 19%; stretches Ta–Te"}, {"frequency_cm-1": 172, "symmetry": "Bu", "allowed_in": "infrared", "gruneisen_parameter": 0.59, "slope_cm-1_per_GPa": 2.8, "kinetic_energy_and_motion": "Ta 62%, Te 38%; stretches Ta–Te"}, {"frequency_cm-1": 188, "symmetry": "Ag", "allowed_in": "Raman", "gruneisen_parameter": 0.54, "slope_cm-1_per_GPa": 2.8, "kinetic_energy_and_motion": "Te 61%, Ta 39%; stretches Ta–Te"}, {"frequency_cm-1": 191, "symmetry": "Bu", "allowed_in": "infrared", "gruneisen_parameter": 0.53, "slope_cm-1_per_GPa": 2.8, "kinetic_energy_and_motion": "Te 55%, Ta 45%; stretches Ta–Te"}, {"frequency_cm-1": 218, "symmetry": "Ag", "allowed_in": "Raman", "gruneisen_parameter": 0.4, "slope_cm-1_per_GPa": 2.4, "kinetic_energy_and_motion": "Te 52%, Ta 48%; stretches Ta–Te"}, {"frequency_cm-1": 230, "symmetry": "Bu", "allowed_in": "infrared", "gruneisen_parameter": 0.37, "slope_cm-1_per_GPa": 2.4, "kinetic_energy_and_motion": "Te 50%, Ta 50%; stretches Ta–Te"}], "bulk_modulus_GPa": 36, "percent_change_of_axes_for_1_percent_of_volume": {"a": 0.55, "b": 0.17, "c": 0.48}}, "structure": {"cell": {"a": 14.876, "b": 3.662, "c": 9.475, "beta": 111.43}, "sites": [["Ta", "2a", 0, 0, 0], ["Ta", "4i", 0.3611, 0, 0.71], ["Te", "4i", 0.0058, 0, 0.3064], ["Te", "4i", 0.295, 0, 0.3804], ["Te", "4i", 0.3525, 0, 0.986]], "relaxed_in": "r²SCAN+rVV10", "starting_structure": "a measured one from the Crystallography Open Database"}, "ground_state": {"method": "r²SCAN+rVV10", "program": "dft", "energy_above_hull_meV_per_atom": 0, "magnetic_order": "none"}, "notes_on_the_results": {"notes": ["If it's really a metal, free electrons largely hide the infrared lines.", "Its harmonic spectrum, by frozen waves, has a mode of 24i cm⁻¹ at q = (3/4, 1/4, −1/2), so the crystal may distort at 0 K, and all of this is for the undistorted structure."]}, "run_times": {"this_property": ["r²SCAN+rVV10 relaxation in a fixed cell, 9 runs (9 atoms, 441 k-points): from 26 s (3 steps) to 42 s (5 steps) on 16 vCPUs (AMD EPYC), summing to 5.2 min.", "r²SCAN+rVV10 finite-difference Γ-point phonons with their ground state, 3 runs (9 atoms, 441 k-points): 10 to 12 min each on 16 vCPUs (AMD EPYC), summing to 33 min.", "Together these used 10 vCPU-hours."]}}